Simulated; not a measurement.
{"formula": "LaRuZn11", "space_group": "C2/m", "property": "Mössbauer parameters", "of": {"nucleus": "99Ru"}, "method": {"name": "r²SCAN", "program": "dft", "known_error": "In our tests its isomer shifts missed 11 measured ones by 0.06 mm/s on average, of a range of 1.9."}, "notes": ["The parameters are for atoms at rest. Velocities are for the γ ray of 89.4 keV. The coupling is eQVzz, for the excited level's tabulated quadrupole moment Q of +231 mb (Stone, IAEA, INDC(NDS)-0833, 2021).", "The isomer shift is against Ru metal, from the density at the nucleus by a straight line that is fitted to the measured shifts of 11 sites. Four of those are complex ions, which we calculated in salts of our own choice. We haven't compared this nucleus's calculated couplings with measured ones."], "caution": "Some of these results are doubtful; see the notes after them.", "structure": {"cell": {"a": 5.075, "b": 12.886, "c": 6.753, "beta": 111.69}, "sites": [["La", "2a", 0, 0, 0], ["Ru", "2c", 0, 0, 0.5], ["Zn", "2d", 0, 0.5, 0.5], ["Zn", "4e", 0.25, 0.25, 0], ["Zn", "8j", 0.118, 0.3841, 0.2293], ["Zn", "8j", 0.1586, 0.1752, 0.3607]], "relaxed_in": "r²SCAN", "starting_structure": "a calculated one from the Alexandria database"}, "values": {"sites": {"Ru": {"isomer_shift_mm_per_s": -0.44, "quadrupole_coupling_mm_per_s": 0.16, "Vzz_1e21_V_per_m2": 2.12, "asymmetry": 0.12, "Vzz_axis": "at 56° to its shortest bond (to Zn)"}}}, "ground_state": {"method": "r²SCAN", "program": "dft", "energy_above_hull_meV_per_atom": 48, "magnetic_order": "none"}, "notes_on_the_results": {"notes": ["At Ru, a coarser mesh of k-points changes the quadrupole coupling by 0.01 mm/s.", "By Löwdin's projections, Ru's d orbitals hold 7.99 electrons, and dxy + dx²−y² − (dxz + dyz)/2 − dz² is +0.01, with z along the axis of Vzz. These counts move charge from anions to cations, so they compare only between sites with like neighbours, and to about 0.03 electron. A positive imbalance makes Vzz more positive, but uneven p orbitals, which aren't counted, often outweigh it."]}, "run_times": {"this_property": ["r²SCAN single point with electric field gradients, 2 runs (13 atoms): 21 s (450 k-points) and 36 s (900 k-points) on 16 vCPUs (AMD EPYC).", "r²SCAN single point (13 atoms, 450 k-points): 26 s on 16 vCPUs (AMD EPYC).", "Together these used 22 vCPU-minutes."]}}